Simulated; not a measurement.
{"formula": "Ti5RhZn4", "space_group": "P4/mmm", "property": "electric field gradients and quadrupole couplings", "method": {"name": "r²SCAN", "program": "dft", "known_error": "In our tests on 74 crystals, none a known magnet or with a U, 83 quadrupole couplings lay typically 10% from the measured ones, but small ones can be far off, and in four salts with nearly degenerate d orbitals Fe's Mössbauer splittings were mostly 1.6 to 3 times too large."}, "notes": ["The gradients are for atoms at rest. Vzz is the tensor's principal value of largest size. A coupling is the size of eQVzz/h, for the isotope's tabulated quadrupole moment Q (Stone, IAEA, INDC(NDS)-0833, 2021). A site's number counts its element's sites in the structure's order.", "The gradients are those of the magnetic state, whose order, uneven filling of the orbitals or slight distortion can give a site a gradient or an asymmetry that the structure's symmetry forbids. Where it makes a site's atoms differ, the largest is given. An NQR line leaves out the hyperfine field of that order, which would split it."], "caution": "Some of these results are doubtful; see the notes after them.", "structure": {"cell": {"a": 3.127, "c": 15.469}, "sites": [["Ti", "1a", 0, 0, 0], ["Ti", "2g", 0, 0, 0.2013], ["Ti", "2g", 0, 0, 0.4027], ["Rh", "1d", 0.5, 0.5, 0.5], ["Zn", "2h", 0.5, 0.5, 0.1004], ["Zn", "2h", 0.5, 0.5, 0.3018]], "relaxed_in": "r²SCAN", "starting_structure": "a calculated one from the Alexandria database"}, "values": {"sites": {"Ti1": {"Vzz_1e21_V_per_m2": -0.26, "asymmetry": 0.0, "isotope": "49Ti", "quadrupole_coupling_size_MHz": 1.56, "highest_NQR_line_MHz": 0.335}, "Ti2": {"Vzz_1e21_V_per_m2": -0.36, "asymmetry": 0.0, "isotope": "49Ti", "quadrupole_coupling_size_MHz": 2.12, "highest_NQR_line_MHz": 0.455}, "Ti3": {"Vzz_1e21_V_per_m2": -0.4, "asymmetry": 0.0, "isotope": "49Ti", "quadrupole_coupling_size_MHz": 2.4, "highest_NQR_line_MHz": 0.514}, "Rh": {"Vzz_1e21_V_per_m2": -5.58, "asymmetry": 0.0}, "Zn1": {"Vzz_1e21_V_per_m2": 0.16, "asymmetry": 0.0, "Vzz_axis": "along c", "isotope": "67Zn", "quadrupole_coupling_size_MHz": 0.463, "highest_NQR_line_MHz": 0.139}, "Zn2": {"Vzz_1e21_V_per_m2": 0.58, "asymmetry": 0.0, "Vzz_axis": "along c", "isotope": "67Zn", "quadrupole_coupling_size_MHz": 1.72, "highest_NQR_line_MHz": 0.517}}}, "ground_state": {"method": "r²SCAN", "program": "dft", "energy_above_hull_meV_per_atom": 56, "magnetic_order": "antiferromagnetic", "kind_of_order_is_decided_in_this_method": false}, "notes_on_the_results": {"notes": ["At Ti1, Ti2, Ti3 and Rh, a coarser mesh of k-points may change the gradient by up to a quarter, or by 0.04 × 10²¹ V/m² where it is small.", "The remaining notes are on the crystal's structure and ground state.", "The magnetic order is undecided, since the lowest states are too close to rank with confidence. DFT often gives a metal weak moments that the real one lacks, so this one's may not be real."]}, "run_times": {"this_property": ["r²SCAN single point with electric field gradients, 2 runs (20 atoms, spin-polarised): 53 s (288 k-points) and 1.9 min (800 k-points) on 16 vCPUs (AMD EPYC)."]}}